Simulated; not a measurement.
{"formula": "Ag3PO4", "space_group": "R3c", "property": "Raman spectrum", "method": {"name": "harmonic modes at Γ, from force constants, Born charges and Raman tensors by perturbation theory in r²SCAN, with Placzek's formula for a powder's areas at 532 nm and 300 K, off resonance", "program": "The DFT code, with our own scripts for the modes, their symmetries and their areas", "known_error": "In our tests on 40 insulators, half of 110 measured Raman lines were met within 1.4%, and nine in ten within 7%; the line of largest area was the one that is measured strongest in 8 of 10 crystals (whose spectra we took from memory), and no efficiency was set against a measured one."}, "notes": ["Strongest means of largest area. Widths aren't calculated, and a narrow line may stand taller.", "Only a few kinds of bond are examined in naming a mode's motion, so it may also stretch others.", "Stability away from Γ wasn't calculated.", "The remaining notes are on the crystal's structure and ground state.", "r²SCAN puts Cu's and Ag's filled d levels too high, so such a compound's gap is typically 0.8 to 1.5 eV too narrow, and can close."], "caution": "Some of these results are doubtful; see the notes after them.", "values": {"lines_allowed_by_symmetry": 22, "strongest_line_cm-1": 883, "strongest_line_percent_of_area": 33, "strongest_line_efficiency_1e-9_per_cm_per_sr": 140, "total_efficiency_1e-9_per_cm_per_sr": 420, "lines": [{"frequency_cm-1": 28, "symmetry": "E", "area_percent_of_strongest": null, "kinetic_energy_and_motion": "Ag 91%"}, {"frequency_cm-1": 32, "symmetry": "A1", "area_percent_of_strongest": null, "kinetic_energy_and_motion": "Ag 91%"}, {"frequency_cm-1": 51, "symmetry": "E", "area_percent_of_strongest": 2, "kinetic_energy_and_motion": "Ag 82%"}, {"frequency_cm-1": 67, "symmetry": "E", "area_percent_of_strongest": 3, "kinetic_energy_and_motion": "Ag 88%"}, {"frequency_cm-1": 75, "symmetry": "E", "area_percent_of_strongest": 24, "kinetic_energy_and_motion": "Ag 83%, O 16%"}, {"frequency_cm-1": 78, "symmetry": "E", "area_percent_of_strongest": 3, "kinetic_energy_and_motion": "Ag 98%"}, {"frequency_cm-1": 84, "symmetry": "A1", "area_percent_of_strongest": 15, "kinetic_energy_and_motion": "Ag 81%"}, {"frequency_cm-1": 113, "symmetry": "A1", "area_percent_of_strongest": 8, "kinetic_energy_and_motion": "O 68%, Ag 24%; stretches Ag–O"}, {"frequency_cm-1": 118, "symmetry": "E", "area_percent_of_strongest": 12, "kinetic_energy_and_motion": "O 82%, Ag 16%; turns PO₄ groups"}, {"frequency_cm-1": 187, "symmetry": "E", "area_percent_of_strongest": 33, "kinetic_energy_and_motion": "O 74%, Ag 16%; stretches Ag–O"}, {"frequency_cm-1": 239, "symmetry": "E", "area_percent_of_strongest": 2, "kinetic_energy_and_motion": "O 58%, Ag 26%, P 16%; stretches Ag–O"}, {"frequency_cm-1": 250, "symmetry": "A1", "area_percent_of_strongest": 1, "kinetic_energy_and_motion": "O 68%, Ag 26%; stretches Ag–O"}, {"frequency_cm-1": 256, "symmetry": "E", "area_percent_of_strongest": 5, "kinetic_energy_and_motion": "O 53%, P 26%, Ag 21%; shifts PO₄ groups"}, {"frequency_cm-1": 402, "symmetry": "E", "area_percent_of_strongest": 12, "kinetic_energy_and_motion": "O 100%; bends PO₄ groups"}, {"frequency_cm-1": 449, "symmetry": "E", "area_percent_of_strongest": 8, "kinetic_energy_and_motion": "O 100%; bends PO₄ groups"}, {"frequency_cm-1": 515, "symmetry": "A1", "area_percent_of_strongest": 2, "kinetic_energy_and_motion": "O 70%, P 30%; bends PO₄ groups"}, {"frequency_cm-1": 551, "symmetry": "E", "area_percent_of_strongest": "<1", "kinetic_energy_and_motion": "O 78%, P 21%; bends PO₄ groups"}, {"frequency_cm-1": 553, "symmetry": "E", "area_percent_of_strongest": 2, "kinetic_energy_and_motion": "O 80%, P 19%; bends PO₄ groups"}, {"frequency_cm-1": 883, "symmetry": "A1", "area_percent_of_strongest": 100, "kinetic_energy_and_motion": "O 81%, P 19%; stretches P–O"}, {"frequency_cm-1": 932, "symmetry": "A1", "area_percent_of_strongest": 59, "kinetic_energy_and_motion": "O 78%, P 22%; stretches P–O"}, {"frequency_cm-1": 975, "symmetry": "E", "area_percent_of_strongest": 6, "kinetic_energy_and_motion": "O 57%, P 43%; stretches P–O antisymmetrically"}, {"frequency_cm-1": 1001, "symmetry": "E", "area_percent_of_strongest": 4, "kinetic_energy_and_motion": "O 56%, P 44%; stretches P–O antisymmetrically"}], "optical_modes_by_where_symmetry_allows_them": {"Raman and infrared": "7A1 + 15E", "neither Raman nor infrared": "8A2"}, "mean_electronic_permittivity": 4.18}, "structure": {"cell": {"a": 8.51, "c": 10.457}, "sites": [["Ag", "18b", 0.0337, 0.2652, 0], ["P", "6a", 0, 0, 0.2318], ["O", "6a", 0, 0, 0.0815], ["O", "18b", 0.087, 0.1984, 0.2785]], "relaxed_in": "r²SCAN", "starting_structure": "a calculated one from the Alexandria database"}, "ground_state": {"method": "r²SCAN", "program": "dft", "energy_above_hull_meV_per_atom": 10, "magnetic_order": "none"}, "notes_on_the_results": {"notes": ["Its lines under 50 cm⁻¹ aren't counted among the strongest, in the shares or in the efficiencies. They lie close to the laser's own line, and their areas go nearly as the inverse square of an unsure frequency. As calculated, and in percent of the strongest line above 50 cm⁻¹, those areas are 32 at 28 and 26 at 32 cm⁻¹.", "In the vibration at 883 cm⁻¹, with the largest move of an atom taken as 0.1 Å, the first-order changes of length include +0.02 to +0.14 Å for P–O (1.54 to 1.57 Å long, and changing most at 1.57) and −0.04 to −0.01 Å for Ag–O (2.24 to 2.55 Å long, and changing most at 2.29).", "For the three strongest lines above 50 cm⁻¹, the sites with at least 15% of the kinetic energy are: O1 (66%), P (19%) and O2 (15%) in the A1 line at 883 cm⁻¹; O2 (75%) and P (22%) in the A1 line at 932 cm⁻¹; O2 (71%) and Ag (16%) in the E line at 187 cm⁻¹. An element's sites are numbered in the structure's order.", "With a least direct gap of only 1.07 eV in r²SCAN, the Raman strengths are rough, and in our test a gap of 1.2 eV gave ZnO the wrong strongest line. They grow fast as a gap narrows, so any error in the gap shows in them, and a laser of 2.33 eV that is near the real gap, or above it, gives other strengths, by resonance.", "Polar modes are given at their transverse frequencies, with only the Raman area that is scattered within about 15 cm⁻¹ of those. Their longitudinal and oblique waves scatter at other frequencies, up to 1030 cm⁻¹, and are left out of the lines, the total and the shares.", "The remaining notes are on the crystal's structure and ground state.", "The crystal lies 10 meV per atom above another structure of this formula, one built by analogy with a form of Ag₃VO₄, in space group C2/c."]}, "run_times": {"this_property": ["r²SCAN DFPT Γ-point phonons, permittivity and Born charges with their ground state (16 atoms, 108 k-points, further k-points of its own for the field's response): 1.9 min on 16 vCPUs (AMD EPYC).", "r²SCAN DFPT Raman tensors and χ⁽²⁾ with their ground state (16 atoms, 4×4×4 k-mesh, 6×6×6 k-mesh for the density and further k-points of its own for the field's response): 3.1 min on 16 vCPUs (Intel Xeon).", "Together these used 80 vCPU-minutes."]}}